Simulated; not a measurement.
{"formula": "Sr3P6O6N8", "space_group": "P-3", "property": "point defect", "of": {"defect": "N vacancy", "site": ["N", "6g", 0.0275, 0.3302, 0.3942]}, "method": {"name": "HSE06 supercell at one k-point, with the atoms held where r²SCAN left them after a search in PBEsol, and corrected for its size", "program": "VASP 6.6.1, with our DFT code for the band gap and the permittivities, and pydefect 0.10.1 for the correction", "known_error": "Seven anion vacancies' levels were 0.5 eV from measured ones on average."}, "notes": ["The remaining notes are on the crystal's structure and ground state.", "The gap in r²SCAN is typically 20 to 30% too narrow, by our tests."], "caution": "Some of these results are doubtful; see the notes after them.", "values": {"host_band_gap_eV": 6.01, "stable_charges": [1, -1, -2, -3], "further_charges_may_be_stable": true, "transition_levels": [{"charges": "+1/-1", "above_valence_band_eV": 3.14, "below_conduction_band_eV": 2.87}, {"charges": "-1/-2", "above_valence_band_eV": 4.53, "below_conduction_band_eV": 1.48}, {"charges": "-2/-3", "above_valence_band_eV": 4.96, "below_conduction_band_eV": 1.05}]}, "structure": {"cell": {"a": 7.312, "c": 6.031}, "sites": [["Sr", "1a", 0, 0, 0], ["Sr", "2d", "1/3", "2/3", 0.1158], ["P", "6g", 0.176, 0.3982, 0.6104], ["O", "6g", 0.0739, 0.3641, 0.8387], ["N", "2d", "1/3", "2/3", 0.58], ["N", "6g", 0.0275, 0.3302, 0.3942]], "relaxed_in": "r²SCAN", "starting_structure": "a measured one from the Crystallography Open Database"}, "ground_state": {"method": "r²SCAN", "program": "our DFT code", "energy_above_hull_meV_per_atom": 0, "magnetic_order": "none"}, "notes_on_the_results": {"notes": ["Charges from +3 to −3 were calculated, in a supercell of 69 atoms whose images lie 9.5 Å apart. There, at one mean-value k-point, away from Γ, VASP relaxed 19 defect structures with PBEsol, and then, with r²SCAN, the best at each charge that the defect held. A relaxation stops, often at its first step in the second functional, once it is predicted to gain under 4 meV more in the first or 8 meV in the second, and that gain is counted. One that runs out of steps may have up to 50 meV left. The size correction (after Kumagai and Oba) uses a static permittivity of 9.9 to 12.9 by axis. Of two sites it is on the one that is lowest at a charge of +3, by 0.98 eV in PBEsol. Its other charges were started only there, and on another site its levels may differ.", "VASP then ran HSE06 on five of the defect's structures and on the perfect cell, with the atoms held. Those are the states that were stable in r²SCAN or might become so, and the hybrid hasn't tested any other charge. The valence-band top is the perfect cell's highest level, moved by r²SCAN's step from its k-point to the true top, and the gap of 6.0 eV is HSE06's by our DFT code.", "As the Fermi level rises through the gap, the defect's charge seems to go from +1 to −1, then −2, then −3. (+1/−1) lies 3.14 eV above the valence-band top and 2.87 eV below the conduction-band bottom. It takes more than one electron at once (negative U), and there the charge 0 lies 0.28 eV higher. (−1/−2) lies 4.53 eV above the valence-band top and 1.48 eV below the conduction-band bottom. (−2/−3) lies 4.96 eV above the valence-band top and 1.05 eV below the conduction-band bottom.", "Counting from the valence-band top, the study from r²SCAN's energies, in the same gap, has (+1/−1) at 3.14 eV; (−1/−2) at 4.41 eV; (−2/−3) at 5.01 eV.", "At a charge of +1, its 2 nearest P (at first 1.60 Å away) move about 0.15 Å inwards. At a charge of −1, its 2 nearest P (at first 1.60 Å away) move about 0.05 Å outwards. At a charge of −2, with one unpaired electron and 56% of the atoms' spin on one P, its 2 nearest P (at first 1.60 Å away) move about 0.05 Å inwards. At a charge of −3, its 2 nearest P (at first 1.60 Å away) move by up to 0.3 Å inwards.", "The study in r²SCAN has these doubts, which the hybrid hasn't tested. With the Fermi level at the valence-band top, O on N's site and a distant vacancy of O together cost 1.5 eV less, so there this vacancy may turn into such a pair. A separate search, for the crystal's doping limits, found this defect lower, with a formation energy at the valence-band top of 19.99 eV at a charge of −4, though perhaps on another site. So a stable charge or a level may be missing or wrong here.", "In the study in r²SCAN, the last electron at a charge of −3 is bound hardly more deeply, if at all, than one that traps itself in the perfect crystal, which gains 1.40 eV with its self-interaction avoided. So it may belong or pass to the host, and that charge may not be stable. HSE06 often makes so wide a gap too narrow, by a few tenths of an eV or, in the widest, by over 2 eV, so levels may lie further from one edge or both than is given, and one just inside the true gap may be missed."]}, "run_times": {"this_property": ["Our DFT code, r²SCAN single point (23 atoms, 4×4×4 k-mesh): 12 s on 4 vCPUs (AMD EPYC).", "Our DFT code, HSE06 single point with band energies (23 atoms, 3×3×3 k-mesh, bands at 2 k-points): 49 s on 16 vCPUs (AMD EPYC).", "Our DFT code, r²SCAN single point with band energies (23 atoms, 80 k-points, bands at 4 k-points): 10 s on 4 vCPUs (AMD EPYC).", "Our DFT code, r²SCAN DFPT Γ-point phonons, permittivity and Born charges with their ground state (23 atoms, 4×4×4 k-mesh, further k-points of its own for the field's response): 53 s on 16 vCPUs (AMD EPYC).", "pydefect, finite-size charge corrections, 24 runs: 2 to 3 s each on 4 vCPUs, summing to 55 s.", "Its runs, timed or not, include those on the perfect crystal, and the semilocal search for the defect's structures."]}}